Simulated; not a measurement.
{"formula": "La4PCl5", "space_group": "C2/m", "property": "band gap", "method": {"name": "HSE06, without phonons or spin–orbit coupling", "program": "dft", "known_error": "In our tests HSE06 closed several narrow gaps, of up to 0.3 eV, and an optical one of 0.75 eV. A zero can also be false where the real crystal has a lower symmetry."}, "notes": ["The calculation keeps the crystal's symmetry, so it could miss a gap that needs orbitals or charges to order, or atoms to pair."], "structure": {"cell": {"a": 18.236, "b": 4.139, "c": 8.26, "beta": 108.28}, "sites": [["La", "4i", 0.1596, 0, 0.1048], ["La", "4i", 0.5039, 0, 0.2365], ["P", "2a", 0, 0, 0], ["Cl", "2c", 0, 0, 0.5], ["Cl", "4i", 0.3319, 0, 0.1496], ["Cl", "4i", 0.326, 0, 0.6416]], "relaxed_in": "r²SCAN+rVV10", "starting_structure": "a calculated one from the Open Quantum Materials Database"}, "values": {"band_gap_eV": 0.0}, "ground_state": {"method": "r²SCAN+rVV10", "program": "dft", "energy_above_hull_meV_per_atom": 27, "band_gap_eV": 0.0, "magnetic_order": "none"}, "run_times": {"this_property": ["HSE06 single point with band energies (10 atoms, 80 k-points, bands at 9 k-points): 44 s on 16 vCPUs (Intel Xeon)."]}}